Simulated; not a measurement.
{"formula": "K2Ca4Si8O21", "space_group": "P-1", "property": "Bader charges", "method": {"name": "r²SCAN, with Bader's analysis of the density", "program": "our DFT code", "known_error": "In our tests on over 100 crystals, our DFT code's and VASP's mean charges of an element differed by 0.01 e in the median, and by about 0.3 e at most, in perchlorates, where our DFT code's match a calculation with all the electrons."}, "notes": ["Sites are numbered by element in the order of the structure's list, and are given only where an element's atoms differ by 0.05 e or more.", "A Bader charge is not an oxidation state: in a salt it's usually smaller, and in an alloy it also counts how the atoms share the space.", "Our own script averages the atoms' charges, and gives any maximum of the density on a bond between two like atoms of a non-metal or metalloid to those atoms.", "The remaining notes are on the crystal's structure and ground state.", "The gap in r²SCAN is typically 20 to 30% too narrow, by our tests."], "values": {"mean_charges_e": {"K": 0.88, "Ca": 1.65, "Si": 3.32, "O": -1.67}, "charges_of_unlike_sites_e": {"O1": -1.71, "O2": -1.63, "O3": -1.63, "O4": -1.63, "O5": -1.62, "O6": -1.7, "O7": -1.7, "O8": -1.63, "O9": -1.7, "O10": -1.7, "O11": -1.7}, "mean_basin_volumes_Å3": {"K": 20.0, "Ca": 12.5, "Si": 2.8, "O": 17.5}}, "structure": {"cell": {"a": 6.804, "b": 7.098, "c": 11.222, "alpha": 96.68, "beta": 105.39, "gamma": 109.23}, "sites": [["K", "2i", 0.2399, 0.7107, 0.932], ["Ca", "2i", 0.1312, 0.2674, 0.4595], ["Ca", "2i", 0.1614, 0.7837, 0.3169], ["Si", "2i", 0.1643, 0.2011, 0.9713], ["Si", "2i", 0.3251, 0.0969, 0.7548], ["Si", "2i", 0.3707, 0.4715, 0.2432], ["Si", "2i", 0.4009, 0.7592, 0.6127], ["O", "1a", 0, 0, 0], ["O", "2i", 0.033, 0.3154, 0.8922], ["O", "2i", 0.1116, 0.0882, 0.6487], ["O", "2i", 0.1548, 0.4126, 0.2818], ["O", "2i", 0.1724, 0.6911, 0.5022], ["O", "2i", 0.3135, 0.1212, 0.8996], ["O", "2i", 0.348, 0.3463, 0.1057], ["O", "2i", 0.3763, 0.1239, 0.4138], ["O", "2i", 0.3826, 0.8919, 0.7382], ["O", "2i", 0.414, 0.5426, 0.6532], ["O", "2i", 0.4499, 0.7173, 0.2411]], "relaxed_in": "r²SCAN", "starting_structure": "a measured one from the Crystallography Open Database"}, "ground_state": {"method": "r²SCAN", "program": "our DFT code", "energy_above_hull_meV_per_atom": 0, "magnetic_order": "none"}, "run_times": {"this_property": ["Our DFT code, r²SCAN single point with Bader charges (35 atoms, 90 k-points): 26 s on 16 vCPUs (AMD EPYC)."]}}